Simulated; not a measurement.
{"formula": "InAlP2", "space_group": "P-4m2", "property": "a dopant's or impurity's charge states, levels and formation energy", "of": {"defect": "interstitial Cr"}, "series": ["Guests between the atoms in InAlP2 (P-4m2)", "Cr between the atoms in different crystals"], "results": {"r²SCAN": {"method": {"name": "r²SCAN supercell at one k-point, searched from several starting structures in PBEsol, corrected for its size, and set against HSE06's band edges, with the energies of the states that are stable or nearly so from a larger supercell of 96 atoms", "program": "VASP 6.6.1 for the supercells and the alignment of the band edges, and our DFT code for the host's permittivities, gap in HSE06 and competing phases, with our own scripts for the search, the relaxations and the size correction", "known_error": "As it's run here, against 10 measured levels of interstitials (all in Si or Ge), this method was 0.08 eV off on average, or 7% of the gap (18% at worst), where guessing mid-gap is 27% off. Any that it didn't find in the gap (2) count as at its edge. That passed our mark. The tests of the method as it's run here weren't blind: the calculation, and our rules for which values count, were refined after results on those cases had been seen, though nothing was fitted to them. Formation energies were checked only for 8 interstitial 3d metals in Si, and were 0.43 eV (16%) from measured ones on average, and mostly too low.", "formation_energies": "They are VASP's, all raised by 0.04 eV, which is our DFT code's difference from it on single points at a charge of +1, each with its own elements. That is because VASP's PAW files here are lighter."}, "values": {"host_band_gap_in_HSE06_eV": 2.27, "stable_charges": [2, 1, 0], "further_charges_may_be_stable": true, "transition_levels": [{"charges": "+2/+1", "above_valence_band_eV": 0.28, "below_conduction_band_eV": 1.99}, {"charges": "+1/0", "above_valence_band_eV": null, "below_conduction_band_eV": null}], "formation_energy_with_fermi_level_at_valence_band_top_eV": {"+4": 1.14, "+3": 0.54, "+2": 0.44, "+1": 0.72, "0": null}, "formation_energy_with_fermi_level_in_mid_gap_eV": 1.85, "growth_for_these_energies": {"favours_the_defect": "most", "chemical_potentials_from_elements_at_0_K_eV": {"Cr": -0.4}, "in_equilibrium_with": ["the phases into which the crystal would decompose, in its place", "elemental In", "solid InP from the Materials Project", "solid CrP from the Materials Project"]}, "unpaired_electrons": {"+2": 4, "+1": 5}, "capture_of_a_carrier": {"charge_before": 2, "captures": "electron", "zero_phonon_line_eV": 1.99, "relaxation_energy_eV": 0.18, "mean_phonon_energy_meV": 39, "huang_rhys_factor": 4.6, "classical_barrier_to_nonradiative_capture_eV": 4.57, "emission_peak_if_radiative_eV": 1.81, "emission_width_at_300_K_eV": 0.25}}, "bader_charges": {"method": "Bader's partition of r²SCAN's density in our DFT code, on VASP's structures and spins, in units of e. They are usually much smaller than formal charges.", "by_the_cell's_charge": {"+2": {"guest": 0.94, "nearest_neighbours": [{"element": "P", "count": 4, "mean_charge": -1.62, "in_the_perfect_crystal": -1.58}]}, "+1": {"guest": 0.77, "nearest_neighbours": [{"element": "In", "count": 2, "mean_charge": 0.94, "in_the_perfect_crystal": 0.97}, {"element": "Al", "count": 4, "mean_charge": 2.2, "in_the_perfect_crystal": 2.2}, {"element": "P", "count": 4, "mean_charge": -1.68, "in_the_perfect_crystal": -1.58}]}}}, "second_code": {"method": "Our DFT code repeated the stable states in r²SCAN as single points on VASP's structures and spins, with its own PAW files and its own energies of the elements. It then searched each for a lower electronic state, with the spin free and the atoms held. The structures, the band edges, any change in a larger supercell and any hydrogen-like estimate are taken from the first calculation, so those aren't checked.", "levels_above_valence_band": {"(+2/+1)": {"VASP_eV": 0.28, "dft_eV": 0.3, "difference_as_percent_of_the_gap": 0.9}}, "formation_energy_from_the_elements_in_mid_gap": {"VASP_eV": 1.42, "dft_eV": 1.45, "difference_as_percent": 2.5}, "search_by_charge": {"+2": "It found no state more than 0.05 eV lower.", "+1": "It found no state more than 0.05 eV lower."}}}, "HSE06": {"method": {"name": "HSE06 supercell at one k-point, with the atoms relaxed from where r²SCAN left them after a search in PBEsol, and corrected for its size, with r²SCAN's changes of energy in a larger supercell of 96 atoms", "program": "Our DFT code, after the semilocal runs in VASP 6.6.1, with our own scripts for the search, the relaxations and the size correction", "known_error": "As it's run here, against 9 measured levels of interstitials (all in Si or Ge), this method was 0.13 eV off on average, or 12% of the gap (28% at worst), where guessing mid-gap is 26% off. Any that it didn't find in the gap (2) count as at its edge. That missed our pass mark, since it lacked over a fifth of the levels. It gave no value for 1 more. The tests of the method as it's run here weren't blind: the calculation, and our rules for which values count, were refined after results on those cases had been seen, though nothing was fitted to them."}, "values": {"host_band_gap_eV": 2.27, "stable_charges": [2, 1, 0], "further_charges_may_be_stable": true, "transition_levels": [{"charges": "+2/+1", "above_valence_band_eV": 0.19, "below_conduction_band_eV": 2.07}, {"charges": "+1/0", "above_valence_band_eV": 2.24, "below_conduction_band_eV": 0.03, "doubt": "One of its states may have a widely spread carrier, so it is less sure"}], "capture_of_a_carrier": {"charge_before": 2, "captures": "electron", "zero_phonon_line_eV": 2.07, "relaxation_energy_eV": 0.19, "mean_phonon_energy_meV": 39, "huang_rhys_factor": 5.0, "classical_barrier_to_nonradiative_capture_eV": 4.56, "emission_peak_if_radiative_eV": 1.88, "emission_width_at_300_K_eV": 0.26}}}, "DD-RSH-CAM": {"method": {"name": "DD-RSH-CAM supercell at one k-point, with the atoms relaxed from where r²SCAN left them after a search in PBEsol, and corrected for its size, with r²SCAN's changes of energy in a larger supercell of 96 atoms", "program": "Our DFT code, after the semilocal runs in VASP 6.6.1, with our own scripts for the search, the relaxations and the size correction", "known_error": "As it's run here, against 9 measured levels of interstitials (all in Si or Ge), this method was 0.23 eV off on average, or 20% of the gap (54% at worst), and mostly too high, where guessing mid-gap is 26% off. Any that it didn't find in the gap (2) count as at its edge. That missed our pass mark, since it lacked over a fifth of the levels. It gave no value for 1 more. The tests of the method as it's run here weren't blind: the calculation, and our rules for which values count, were refined after results on those cases had been seen, though nothing was fitted to them."}, "values": {"host_band_gap_eV": 2.38, "stable_charges": [2, 1, 0], "further_charges_may_be_stable": true, "transition_levels": [{"charges": "+2/+1", "above_valence_band_eV": 0.38, "below_conduction_band_eV": 1.99}, {"charges": "+1/0", "above_valence_band_eV": null, "below_conduction_band_eV": null}], "capture_of_a_carrier": {"charge_before": 2, "captures": "electron", "zero_phonon_line_eV": 1.99, "relaxation_energy_eV": 0.18, "mean_phonon_energy_meV": 38, "huang_rhys_factor": 4.8, "classical_barrier_to_nonradiative_capture_eV": 4.49, "emission_peak_if_radiative_eV": 1.81, "emission_width_at_300_K_eV": 0.25}}}}, "agreement": "The functionals r²SCAN, HSE06 and DD-RSH-CAM agree that this defect can turn positive (a donor level), and that it is stable at a charge of +2, +1 and 0. A level counts here however deep it is, and needn't dope the crystal. Further charges may be stable in each. The one level that can be compared is (+2/+1): r²SCAN, HSE06 and DD-RSH-CAM put it 12%, 8% and 16% of the way up their gaps, and differ by 8% of the gap. Levels that aren't settled in r²SCAN and DD-RSH-CAM are left out of this comparison, and may differ more. These results aren't independent: the hybrids start from r²SCAN's structures and spins, or from each other's, and try no other charge, and r²SCAN takes HSE06's band edges.", "formation_energy_from_the_elements_in_mid_gap": {"about": "The guest comes from its element at 0 K, and any atom that it replaces returns to its own, so no compound limits their chemical potentials. The Fermi level is in the middle of HSE06's gap, and each method has its own lowest charge there. The elements have r²SCAN's structures and magnetic orders in each method, but for weak moments and moves worth under 0.05 eV, and any change that r²SCAN found in a larger supercell is added in each. Unless it's noted otherwise, the r²SCAN and rev-vdW-DF2 values are VASP's, shifted by our DFT code's difference from it on single points in r²SCAN. The HSE06 value comes from the same code and supercells as its levels, with no dispersion forces. The rev-vdW-DF2 value comes from single points in VASP on r²SCAN's structures and spins, at each charge within 0.5 eV of the lowest in r²SCAN. HSE06's and rev-vdW-DF2's formation energies haven't been checked against measurements. HSE06's value rests on elemental Cr, and a hybrid is poorly suited to a magnetic metal.", "r²SCAN": {"program": "VASP, shifted towards our DFT code", "charge": 1, "energy_eV": 1.45}, "HSE06": {"program": "our DFT code", "charge": 1, "energy_eV": 1.12, "by_charge_with_fermi_level_at_valence_band_top_eV": {"+2": -0.2, "+1": -0.01, "0": 2.23}}, "rev-vdW-DF2": {"program": "VASP, shifted towards our DFT code", "charge": 1, "energy_eV": 1.95}, "agreement": {"on_the_sign": "they agree", "spread_eV": 0.83, "spread_as_percent_of_the_mean_size": 55}}, "explaining_quantities": {"about": "These are for the first supercell, and the charges that came out stable, except those whose energy is only an estimate. Each functional relaxes from the last one's structure, and stops once it's predicted to gain under 8 meV more (16 in r²SCAN, after its first step), so distances may be a few hundredths of an Å off its own minimum, or still the last one's. One k-point can split bonds that should be equal, by as much as 6% for a soft centre in a narrow gap, and so a splitting of that size doesn't show a real distortion. A guest's move off its site may be false too. Orbitals are Kohn–Sham ones at the supercell's one k-point, which misses the band edges, and count from that functional's own valence-band top with no correction for the cell's charge, so they aren't transition levels. The nearest atoms needn't all be bonded.", "host_band_edges_on_r²SCAN's_structure_with_the_mean_potentials_aligned": {"r²SCAN": {"valence_band_top_eV": 0.0, "conduction_band_bottom_eV": 1.92}, "HSE06": {"valence_band_top_eV": -0.27, "conduction_band_bottom_eV": 2.0}}, "host_static_permittivity_in_r²SCAN_principal_values": [10.9, 10.9, 11.0], "r²SCAN": {"moments_and_shares": "within VASP's atomic spheres", "by_charge": {"+2": {"nearest_atoms_Å": {"P": [2.38, 2.38, 2.43, 2.43], "Al": [2.91, 2.92, 2.93, 2.94]}, "largest_move_of_a_host_atom_Å": 0.17, "the_cell's_moment_μB": 4, "moment_on_the_guest_μB": 3.13, "highest_filled_orbital": {"eV": 0.07, "percent_on_the_guest": 57}, "lowest_empty_orbital": {"eV": 0.44, "percent_on_the_guest": 60}}, "+1": {"no_atom_moved_in_this_functional": true, "nearest_atoms_Å": {"P": [2.44, 2.44, 2.44, 2.45], "Al": [2.88, 2.88, 2.89, 2.89], "In": [2.93, 2.94]}, "largest_move_of_a_host_atom_Å": 0.1, "the_cell's_moment_μB": 5, "moment_on_the_guest_μB": 3.45, "highest_filled_orbital": {"eV": 0.42, "percent_on_the_guest": 63}, "lowest_empty_orbital": {"eV": 1.91, "percent_on_the_guest": 21}}}}, "HSE06": {"moments_and_shares": "Hirshfeld's and Voronoi's, in our DFT code", "by_charge": {"+2": {"nearest_atoms_Å": {"P": [2.39, 2.39, 2.45, 2.45], "Al": [2.91, 2.93, 2.93, 2.94], "In": [2.98]}, "largest_move_of_a_host_atom_Å": 0.18, "the_cell's_moment_μB": 4, "moment_on_the_guest_μB": 3.42, "highest_filled_orbital": {"eV": -0.23, "percent_on_the_guest": 21}, "lowest_empty_orbital": {"eV": 1.06, "percent_on_the_guest": 46}}, "+1": {"nearest_atoms_Å": {"P": [2.45, 2.45, 2.46, 2.46], "Al": [2.89, 2.89, 2.89, 2.9], "In": [2.94, 2.95]}, "largest_move_of_a_host_atom_Å": 0.1, "the_cell's_moment_μB": 5, "moment_on_the_guest_μB": 3.87, "highest_filled_orbital": {"eV": 0.21, "percent_on_the_guest": 38}, "lowest_empty_orbital": {"eV": 2.37, "percent_on_the_guest": 6}}, "0": {"nearest_atoms_Å": {"P": [2.54, 2.54, 2.54, 2.55], "Al": [2.88, 2.9], "In": [2.94, 2.95, 2.95, 2.96]}, "largest_move_of_a_host_atom_Å": 0.12, "the_cell's_moment_μB": 4, "moment_on_the_guest_μB": 3.89, "highest_filled_orbital": {"eV": 2.06, "percent_on_the_guest": 7}, "lowest_empty_orbital": {"eV": 2.6, "percent_on_the_guest": 5}}}}, "DD-RSH-CAM": {"moments_and_shares": "Hirshfeld's and Voronoi's, in our DFT code", "by_charge": {"+2": {"nearest_atoms_Å": {"P": [2.41, 2.41, 2.47, 2.47], "Al": [2.92, 2.93, 2.94, 2.94], "In": [2.99]}, "largest_move_of_a_host_atom_Å": 0.19, "the_cell's_moment_μB": 4, "moment_on_the_guest_μB": 3.52, "highest_filled_orbital": {"eV": -0.44, "percent_on_the_guest": 7}, "lowest_empty_orbital": {"eV": 1.68, "percent_on_the_guest": 48}}, "+1": {"nearest_atoms_Å": {"P": [2.46, 2.46, 2.47, 2.47], "Al": [2.89, 2.89, 2.89, 2.9], "In": [2.95, 2.95]}, "largest_move_of_a_host_atom_Å": 0.1, "the_cell's_moment_μB": 5, "moment_on_the_guest_μB": 4.03, "highest_filled_orbital": {"eV": 0.02, "percent_on_the_guest": 29}, "lowest_empty_orbital": {"eV": 2.52, "percent_on_the_guest": 4}}}}}, "structure": {"host": {"relaxed_in": "r²SCAN", "relaxed_by": "our DFT code", "cell": {"a": 4.016, "c": 5.694}, "sites": [["In", "1a", 0, 0, 0], ["Al", "1c", 0.5, 0.5, 0.5], ["P", "2g", 0, 0.5, 0.2724]], "starting_structure": "a calculated one, made by putting other elements into a structure from the Materials Project or the Crystallography Open Database and relaxing it with the learned potential PET-OMat"}, "defect_in_r²SCAN": {"supercell_vectors_Å": [[-4.016, -8.033, -5.694], [4.016, -8.033, 5.694], [-8.033, 4.016, 5.694]], "the_16_nearest_atoms_from_the_guest_by_charge_Å": {"+2": [["P", -0.01, -2.02, -1.25], ["P", 0.01, 2.03, -1.25], ["P", 2.01, 0.02, 1.37], ["P", -2.02, -0.01, 1.36], ["Al", 2.06, -2.05, 0.04], ["Al", -2.07, 2.06, 0.04], ["Al", 2.08, 2.07, 0.03], ["Al", -2.08, -2.07, 0.05], ["In", -0.01, 0.01, -2.98], ["In", 0.0, 0.01, 3.04], ["P", -4.02, 2.01, -1.27], ["P", 4.04, -2.0, -1.24], ["P", -4.03, -2.0, -1.26], ["P", 4.04, 2.02, -1.26], ["P", 1.99, -4.03, 1.34], ["P", -2.01, 4.02, 1.36]], "+1": [["P", 0.0, 2.05, -1.32], ["P", -2.05, -0.01, 1.32], ["P", 0.0, -2.05, -1.32], ["P", 2.06, 0.0, 1.32], ["Al", -2.04, 2.04, 0.0], ["Al", 2.05, 2.03, -0.01], ["Al", 2.04, -2.04, 0.0], ["Al", -2.04, -2.05, 0.0], ["In", 0.0, 0.0, 2.93], ["In", 0.0, 0.0, -2.94], ["P", -2.0, 4.02, 1.3], ["P", 2.0, 4.02, 1.29], ["P", -4.02, 2.0, -1.31], ["P", 1.99, -4.03, 1.29], ["P", 4.04, -1.99, -1.28], ["P", -4.02, -2.01, -1.31]]}}}, "notes": {"on all the methods": ["Charges from +6 to 0 were calculated, in a supercell of 48 atoms whose images lie 10.6 Å apart. There, at one mean-value k-point, away from Γ, VASP relaxed 156 defect structures with PBEsol, and then, with r²SCAN, the best at each charge that the defect held. A relaxation stops, often at its first step in the second functional, once it is predicted to gain under 4 meV more in the first or 8 meV in the second (16 after its first step), and that gain is counted. One that runs out of steps may have up to 50 meV left. The size correction (after Kumagai and Oba) uses a static permittivity of 10.9 to 11.0 by axis. Of the structures in PBEsol, 96 began from random places, at charges of +3, +2, +1 and 0. An earlier best structure at each such charge was also relaxed further in PBEsol, towards a tolerance of 0.2 meV. Where PBEsol left other forms near the best there, the lowest few were relaxed in r²SCAN too. Last, four in PBEsol began from the best structure of a nearby charge. That stage found no clearly lower state that is counted. Since the first supercell's size can decide between close structures, one more of them, at a charge of 0, was relaxed in r²SCAN in a larger one too. No clearly lower state came of that.", "Only its likeliest places and some random ones were calculated, so a lower one may have been missed.", "A guest that takes a host atom's site, and leaves that atom between the others, can count as this defect too, but the search often misses such forms. The values aren't compared with those of the two as separate defects, which may cost less.", "Only the nearest neighbours are listed, so longer bonds may be left out.", "Every value leaves out spin–orbit coupling, which in r²SCAN narrows the host's gap by 0.05 eV (3%).", "The host was relaxed with its symmetry kept. On a coarser k-mesh that both codes took, VASP's gap with the supercell's PAW files differs from our DFT code's in HSE06 by +0.003 eV (+0.1%), and in DD-RSH-CAM by +0.011 eV (+0.5%).", "DD-RSH-CAM's share of exact exchange comes from the electronic permittivity in r²SCAN, and wasn't made self-consistent. Fitted to the screening in the random-phase approximation on r²SCAN's bands, its inverse range is 1.22 Å⁻¹.", "The search can still miss a lower structure. In 91 settled defects of a random sample, twelve further random starting structures at each charge that they held lowered the least energy at some Fermi level by over 0.1 eV in 11, in r²SCAN's first supercell. The median of those falls was 0.4 eV (17% of the gap), and the largest 1.9 eV. Counting unstable charges too, 27 of 424 states fell by over 0.1 eV. This record's search had one more round than was tested there, and how often that still misses a structure wasn't measured.", "To scale any error here, 0.1 eV is 4.4% of this crystal's gap in HSE06. The tests and other runs of ours that the methods' notes cite mostly used earlier builds of the programs."], "on r²SCAN": ["Aligned by the mean electrostatic potential, HSE06's valence-band top lies 0.27 eV below r²SCAN's, and its conduction-band bottom 0.08 eV above r²SCAN's, whose gap is 1.92 eV with the supercell's settings. Unless it is said below, a deep level stays put while those edges move, so its depth changes by that edge's shift.", "With r²SCAN, VASP also relaxed the states that are stable or nearly so in a larger supercell, of 96 atoms whose images lie 13.9 Å apart, and corrected them likewise. That changed their energies by −0.10 eV at +3, +0.01 eV at +2, 0.00 eV at +1 and +0.14 eV at 0. The results include those changes, while the structures and the relaxation that follows a capture are the first cell's. Any other charge takes the change of the nearest one that was repeated. Counting from the valence-band top, the first cell alone gave (+2/+1) at 0.29 eV; (+1/0) at 2.15 eV.", "The level (+1/0) isn't given: a further electron may well be held like the one before it, but this method can't show how deeply. It isn't known whether the defect can turn negative.", "At a charge of +2, with four unpaired electrons and 94% of the atoms' spin on one Cr, it has 4 P at 2.38 to 2.43 Å. At a charge of +1, with five unpaired electrons and 93% of the atoms' spin on one Cr, it has 4 P at 2.44 Å, 4 Al at 2.89 Å and 2 In at 2.94 Å.", "These energies put the crystal 14 meV per atom above its competing phases of other formulas, which is within the functional's error, so it is taken as level with them, which narrows the chemical potentials' range or fixes them. From its element at 0 K, whatever else that would form, it costs 0.40 eV less.", "At a charge of +2 the defect can capture an electron from the conduction-band bottom, which frees 1.99 eV. The atoms then move, by 1.5 amu^½ Å in mass-weighted distance, and give 0.18 eV to phonons, so the emission peaks at 1.81 eV. Of that relaxation, 0.04 eV is the correction for the cell's size, mostly for the ions' polarisation beyond it. The motion and its forces are only those within the cell. By the forces that set off that motion, the phonons' mean energy is 39 meV, and so the Huang–Rhys factor is 4.6. That makes the band 0.20 eV wide at half its height in the cold, and 0.25 eV at 300 K. The two states' parabolas cross 4.6 eV up, which is the classical barrier to capture without light. Any error in HSE06's gap passes into these energies. Stiff modes rule the phonons' mean energy, so the Huang–Rhys factor is a lower bound. This isn't the light of a transition within Cr's own d or f shells, which wasn't calculated. In our tests of an earlier version of this method in GaN, emission peaks were 0.15 to 0.9 eV too low, or 4 to 26% of its gap.", "Where Cr has a partly filled d or f shell, its levels are less sure, since r²SCAN misplaces such a shell. That near the valence-band top, and at so high a charge, (+2/+1) may not lie in the gap at all, given the error of the correction for the cell's size.", "These further numbers aren't settled. By r²SCAN's own states, at +6, +5, +4, +3, +2, +1 and 0, (+1/0) lies 0.02 eV inside the conduction band. A carrier in a wide orbital is counted from its band edge there, and moves with it from r²SCAN to HSE06. The energy of so spread an electron depends on the cell. At its one k-point, the perfect crystal's lowest empty level lies 0.24 eV above the conduction-band bottom.", "These numbers aren't settled, and are only for information. With the Fermi level at the valence-band top, the formation energy came out at 2.94 eV or less at a charge of 0. A bound isn't a run's energy, but that of the next charge with a weakly bound carrier added.", "No formation energy is given at a charge of +6, where the spin that lay lowest in PBEsol had some of its charge in a band, so that the one that was kept may be an excited state.", "The size correction reaches 3.0 eV in the first supercell, so the energy at a charge of +4 and +3 is less sure.", "The chemical potentials rest on energies at 0 K in r²SCAN, by our DFT code, of the elements, the host and any competing phases, each relaxed within its symmetry and searched for lower magnetic states in small cells. Those phases were picked from lists of known and predicted crystals by earlier calculations and learned potentials' estimates, so one may have been missed. Unmeasured cells that seem to be only the host with a little of the guest weren't counted."], "on HSE06": ["Our DFT code then relaxed the perfect cell and seven of the defect's structures in HSE06, on the same lattice. The perfect cell's atoms hardly moved. The valence-band top and the gap of 2.27 eV are HSE06's by our DFT code for the crystal's own cell, whose atoms were relaxed likewise, but on a k-mesh and with its symmetry kept. That hardly changed the gap.", "A carrier is widely spread in the hybrid. Such an electron's level is less sure, and for interstitial 3d metals in Si has come out too shallow.", "At each structure's end our DFT code searched for a lower electronic state, with the net spin free. The atoms were held in that search, so it can miss a state that is lower only once they have moved. At a charge of +6 it found a state 0.27 eV lower, with a net moment of 0.0 μB, which isn't counted, since a carrier is in a band or a wide orbital there, which gains too much by exchange with itself in so small a cell.", "With r²SCAN, VASP also relaxed the states that are stable or nearly so in a larger supercell, of 96 atoms whose images lie 13.9 Å apart, and corrected them likewise. That changed their energies by −0.10 eV at +3, +0.01 eV at +2, 0.00 eV at +1 and +0.14 eV at 0. HSE06 wasn't run in that cell, and its energies at those charges are given the same changes. Any other charge takes the change of the nearest one that was repeated.", "As the Fermi level rises through the gap, the defect's charge goes from +2 to +1, then 0. (+2/+1) lies 0.19 eV above the valence-band top and 2.07 eV below the conduction-band bottom. (+1/0) lies 2.24 eV above the valence-band top and 0.03 eV below the conduction-band bottom. No negative state was found to be stable in the gap.", "Counting from the valence-band top, the study from r²SCAN's energies, in the same gap, has (+2/+1) at 0.28 eV; (+1/0) not settled.", "At a charge of +2, with four unpaired electrons and 84% of the atoms' spin on one Cr, it has 4 P at 2.39 to 2.45 Å and 1 Al at 2.91 Å. At a charge of +1, with five unpaired electrons and 77% of the atoms' spin on one Cr, it has 4 P at 2.46 Å, 4 Al at 2.89 Å and 2 In at 2.94 Å. At a charge of 0, with four unpaired electrons and 80% of the atoms' spin on one Cr, it has 4 P at 2.54 Å, 2 Al at 2.89 Å and 4 In at 2.95 Å.", "The defect's own relaxation in HSE06 gained 0.11 eV at +6, 0.01 eV at +4, 0.01 eV at +3, 0.01 eV at +2, 0.01 eV at +1 and 0.00 eV at 0. At a charge of 0 a carrier has a wide orbital, which in so small a cell gains up to 0.12 eV too much by exchange with itself, so it may be bound that much less.", "At a charge of +2 the defect can capture an electron from the conduction-band bottom, which frees 2.07 eV. The atoms then move, by 1.5 amu^½ Å in mass-weighted distance, and give 0.19 eV to phonons, so the emission peaks at 1.88 eV. Of that relaxation, 0.04 eV is the correction for the cell's size, mostly for the ions' polarisation beyond it. The motion and its forces are only those within the cell. By the forces that set off that motion, the phonons' mean energy is 39 meV, and so the Huang–Rhys factor is 5.0. That makes the band 0.20 eV wide at half its height in the cold, and 0.26 eV at 300 K. The two states' parabolas cross 4.6 eV up, which is the classical barrier to capture without light. Any error in HSE06's gap passes into these energies. Stiff modes rule the phonons' mean energy, so the Huang–Rhys factor is a lower bound. This isn't the light of a transition within Cr's own d or f shells, which wasn't calculated. This hybrid's light, as it's calculated here, wasn't checked against measurement.", "Where Cr has a partly filled d or f shell, its levels are less sure, since its starting structures and spins come from semilocal functionals, and a hybrid too can misplace such a shell. No run was made at a negative charge, since the search stops where PBEsol shows no level of the defect's own for more electrons, so such a state isn't ruled out. That near the valence-band top, and at so high a charge, (+2/+1) may not lie in the gap at all, given the error of the correction for the cell's size."], "on DD-RSH-CAM": ["Our DFT code then relaxed the perfect cell and seven of the defect's structures in DD-RSH-CAM, on the same lattice. The perfect cell's atoms moved by up to 0.01 Å, which gained 0.00 eV, and the defect's structures were given the same moves beforehand. The valence-band top and the gap of 2.38 eV are DD-RSH-CAM's by our DFT code for the crystal's own cell, whose atoms were relaxed likewise, but on a k-mesh and with its symmetry kept. That hardly changed the gap. DD-RSH-CAM's share of exact exchange falls from 100% at short range to 12% at long range, which is the inverse of the crystal's electronic permittivity, and is half way between at 0.4 Å.", "At each structure's end our DFT code searched for a lower electronic state, with the net spin free. The atoms were held in that search, so it can miss a state that is lower only once they have moved. At a charge of +6 it found a state 1.09 eV lower, with a net moment of 0.0 μB, which isn't counted, since a carrier is in a band or a wide orbital there, which gains too much by exchange with itself in so small a cell.", "With r²SCAN, VASP also relaxed the states that are stable or nearly so in a larger supercell, of 96 atoms whose images lie 13.9 Å apart, and corrected them likewise. That changed their energies by −0.10 eV at +3, +0.01 eV at +2, 0.00 eV at +1 and +0.14 eV at 0. DD-RSH-CAM wasn't run in that cell, and its energies at those charges are given the same changes. Any other charge takes the change of the nearest one that was repeated.", "As the Fermi level rises through the gap, the defect's charge goes from +2 to +1, then 0. (+2/+1) lies 0.38 eV above the valence-band top and 1.99 eV below the conduction-band bottom. (+1/0) isn't settled: at a charge of 0, a further electron may well be held like the one before it, but this method can't show by how much. It isn't known whether the defect can turn negative.", "Counting from the valence-band top, the study from r²SCAN's energies, in HSE06's gap of 2.3 eV, has (+2/+1) at 0.28 eV; (+1/0) not settled. That puts (+2/+1) 1.99 eV below HSE06's conduction-band bottom.", "At a charge of +2, with four unpaired electrons and 87% of the atoms' spin on one Cr, it has 4 P at 2.41 to 2.47 Å and 3 Al at 2.93 Å. At a charge of +1, with five unpaired electrons and 81% of the atoms' spin on one Cr, it has 4 P at 2.47 Å, 4 Al at 2.89 Å and 2 In at 2.95 Å.", "In DD-RSH-CAM some of the charge is in a band at a charge of 0, so that state is left out.", "The defect's own relaxation in DD-RSH-CAM gained 0.13 eV at +6, 0.04 eV at +4, 0.03 eV at +3, 0.03 eV at +2 and 0.02 eV at +1.", "At a charge of +2 the defect can capture an electron from the conduction-band bottom, which frees 1.99 eV. The atoms then move, by 1.5 amu^½ Å in mass-weighted distance, and give 0.18 eV to phonons, so the emission peaks at 1.81 eV. Of that relaxation, 0.05 eV is the correction for the cell's size, mostly for the ions' polarisation beyond it. The motion and its forces are only those within the cell. By the forces that set off that motion, the phonons' mean energy is 38 meV, and so the Huang–Rhys factor is 4.8. That makes the band 0.20 eV wide at half its height in the cold, and 0.25 eV at 300 K. The two states' parabolas cross 4.5 eV up, which is the classical barrier to capture without light. Any error in DD-RSH-CAM's gap passes into these energies. Stiff modes rule the phonons' mean energy, so the Huang–Rhys factor is a lower bound. This isn't the light of a transition within Cr's own d or f shells, which wasn't calculated. This hybrid's light, as it's calculated here, wasn't checked against measurement.", "Where Cr has a partly filled d or f shell, its levels are less sure, since its starting structures and spins come from semilocal functionals, and a hybrid too can misplace such a shell.", "These further numbers aren't settled. A state at a charge of 0 isn't counted, since some of the charge is in a band. If it is counted, then by DD-RSH-CAM's own states, at +6, +4, +3, +2, +1 and 0, (+1/0) lies 0.13 eV below the conduction-band bottom. The energy of so spread an electron depends on the cell. At its one k-point, the perfect crystal's lowest empty level lies 0.29 eV above the conduction-band bottom, and the electron gains up to 0.21 eV by exchange with itself."]}, "run_times": ["HSE06 single point, with a search for lower states, in our DFT code, 2 runs (48 to 49 atoms): 112 to 265 s each on 8 vCPUs (AMD EPYC, Intel Xeon).", "HSE06 relaxation, with a search for lower states, in our DFT code, 8 runs (48 to 49 atoms): 157 to 1,217 s each on 8 vCPUs (Intel Xeon).", "HSE06 band edges of the host in our DFT code, 2 runs (4 atoms): 9 to 10 s each on 16 vCPUs (Intel Xeon).", "HSE06 relaxation of the host's own cell in our DFT code (4 atoms): 10 s on 8 vCPUs (Intel Xeon).", "DD-RSH-CAM single point, with a search for lower states, in our DFT code, 2 runs (48 to 49 atoms): 168 to 305 s each on 8 vCPUs (AMD EPYC, Intel Xeon).", "DD-RSH-CAM relaxation, with a search for lower states, in our DFT code, 8 runs (48 to 49 atoms): 78 to 1,924 s each on 8 vCPUs (AMD EPYC, Intel Xeon).", "DD-RSH-CAM band edges of the host in our DFT code, 2 runs (4 atoms): 7 to 12 s each on 16 vCPUs (AMD EPYC, Intel Xeon).", "DD-RSH-CAM relaxation of the host's own cell in our DFT code (4 atoms): 28 s on 8 vCPUs (Intel Xeon).", "HSE06 single point of a reference in our DFT code (2 atoms): 29 s on 8 vCPUs (AMD EPYC).", "r²SCAN single point, with a search for lower states, in our DFT code, 3 runs (48 to 49 atoms): 30 to 148 s each on 8 vCPUs (AMD EPYC, Intel Xeon).", "r²SCAN single point of a reference in our DFT code (2 atoms): 8 s on 8 vCPUs (AMD EPYC)."]}